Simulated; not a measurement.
{"formula": "LiCuInF6", "space_group": "P4_2nm", "property": "relaxed structure and formation energy", "method": {"name": "r²SCAN+U (U = 3 eV on Cu)", "program": "dft", "known_error": "On oxides, oxysalts and halides of mono- and divalent Cu in our tests, each left out of the fit of its elements' energies, it missed measured formation enthalpies by 0.02 eV per atom on average. Its competing phases and elements may have used any of our builds. Put on one zero, their energies agreed within 0.13 meV per atom in nine of ten, but about one magnetic run in fifty ended in another state."}, "notes": ["A learned potential took the relaxation's first steps, and DFT finished it. No distortion of lower symmetry was looked for, except any that an order of spins or orbitals brings, so the crystal may be unstable against one.", "The hull is built from a list of measured and predicted phases of these elements, in the same method. Most of those were relaxed by a learned potential and then loosely by DFT, which in a few left the potential's cell as it was.", "The energies of the metals with a U, and of O₂, F₂ and Cl₂, each have a shift that is fitted to measured formation enthalpies.", "A label such as F1 counts that element's sites, in the structure's order.", "The formation energy is relative to bcc Li, Cu's fitted energy, tetragonal In and F₂'s fitted energy.", "Our list of phases has no other structure of this formula, so none was compared.", "Its gap is called direct or indirect in the zone of the magnetic cell, which is twice as large as the crystal's primitive cell and folds its bands.", "In our tests on five chlorides and bromides, the gap in r²SCAN with a U was up to 1.5 eV too narrow. We have tested no fluoride, whose gap may be several eV too narrow.", "r²SCAN+U can choose the wrong magnetic order, or give one to a crystal that really has none."], "caution": "Some of these results are doubtful; see the notes after them.", "structure": {"cell": {"a": 4.686, "c": 9.632}, "sites": [["Li", "2a", 0, 0, 0], ["Cu", "2a", 0, 0, 0.3285], ["In", "2a", 0, 0, 0.6601], ["F", "4c", 0.1917, 0.1917, 0.1598], ["F", "4c", 0.2025, 0.2025, 0.4941], ["F", "4c", 0.2095, 0.2095, 0.8266]], "relaxed_in": "r²SCAN+U (U = 3 eV on Cu)", "before_relaxation": {"source": "a calculated one from the Alexandria database", "space_group": "P4_2nm", "cell": {"a": 4.819, "c": 9.619}, "sites": [["Li", "2a", 0, 0, 0], ["Cu", "2a", 0, 0, 0.3308], ["In", "2a", 0, 0, 0.6647], ["F", "4c", 0.1913, 0.1913, 0.1653], ["F", "4c", 0.1974, 0.1974, 0.4947], ["F", "4c", 0.2023, 0.2023, 0.8317]]}}, "values": {"formation_energy_eV_per_atom": -2.584, "energy_above_hull_meV_per_atom": 20, "band_gap_eV": 2.87, "gap_is_direct": true, "least_direct_gap_eV": 2.87, "density_g_per_cm3": 4.7, "volume_Å3_per_atom": 11.75, "magnetic_order": "antiferromagnetic", "kind_of_order_is_decided_in_this_method": true, "net_moment_μB_per_formula_unit": 0.0, "dimensions_of_bonding": 3, "is_polar": true, "nearest_neighbours_Å": {"Cu–F": 1.92, "Li–F": 1.97, "In–F": 2.04}, "neighbours": {"Li": "6 F (2 at 1.97, 2 at 2.00 and 2 at 2.17 Å) [LiF₆ octahedron, uneven bonds, angles 79 to 101°]", "Cu": "6 F (2 at 1.92, 2 at 2.06 and 2 at 2.08 Å) [CuF₆ octahedron, angles 76 to 102°]", "In": "6 F (2 at 2.04, 2 at 2.09 and 2 at 2.12 Å) [InF₆ octahedron, angles 80 to 99°]", "F1": "1 Li at 2.00 Å, 1 In at 2.04 Å and 1 Cu at 2.06 Å", "F2": "1 Li at 1.97 Å, 1 Cu at 2.08 Å and 1 In at 2.09 Å", "F3": "1 Cu at 1.92 Å, 1 In at 2.12 Å and 1 Li at 2.17 Å"}, "shortest_distances_of_other_pairs_Å": {"Li–Cu": 3.16, "Cu–In": 3.19, "Li–In": 3.27}, "lowest_mixture_of_other_formulas": [{"formula": "LiInF4", "space_group": "I4_1/a", "share_of_atoms": 0.667, "formation_energy_eV_per_atom": -2.967, "structure_is_from": "our own calculations"}, {"formula": "CuF2", "space_group": "P2_1/c", "share_of_atoms": 0.333, "formation_energy_eV_per_atom": -1.878, "structure_is_from": "the Materials Project"}], "energy_above_that_mixture_meV_per_atom": 20}, "notes_on_the_results": {"notes": ["Through its 6 F, Li shares edges with 1 Cu and 1 In, and corners with 4 Cu and 4 In. Through its 6 F, Cu shares edges with 1 Li and 1 In, and corners with 4 Li and 4 In. Through its 6 F, In shares edges with 1 Li and 1 Cu, and corners with 4 Li and 4 Cu.", "Occupations of the d shells' natural orbitals, out of 1 for each spin, with U = 3 eV on Cu: Cu, majority 1.00 × 2, 0.99 × 3 and minority 1.00 × 3, 0.99, 0.17.", "The electrons with a U may settle in several states, and this is the lowest that a search found in this cell."]}, "run_times": {"relaxation_and_ground_state": ["The learned potential PET-MAD, first guess at the structure, which DFT may not use (18 atoms): 14 s on 4 vCPUs (AMD EPYC).", "r²SCAN+U single point, 11 runs: from 11 s (18 atoms, 75 k-points, light settings) to 91 s (36 atoms, 12 k-points, spin-polarised, light settings) on 4 vCPUs (Intel Xeon), summing to 6.9 min.", "r²SCAN+U single point, 5 runs (spin-polarised): from 15 s (36 atoms, 32 k-points, light settings) to 1.8 min (36 atoms, 96 k-points) on 16 vCPUs (Intel Xeon), summing to 3.3 min.", "r²SCAN+U search for the lowest filling of the orbitals, 2 runs (spin-polarised, light settings): 66 s (36 atoms, 12 k-points) and 2.2 min (18 atoms, 18 k-points) on 4 vCPUs (Intel Xeon).", "r²SCAN+U relaxation (18 atoms, 75 k-points, spin-polarised, 6 steps): 18 s on 16 vCPUs (Intel Xeon).", "r²SCAN+U single point with band energies, 2 runs (36 atoms, 96 k-points, spin-polarised): 91 s (bands at 21 k-points) and 2.7 min (bands at 82 k-points) on 16 vCPUs (Intel Xeon).", "Together these used 2.8 vCPU-hours."]}}